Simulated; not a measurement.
{"formula": "La4HfAs5", "space_group": "I4", "property": "electric field gradients and quadrupole couplings", "method": {"name": "r²SCAN+rVV10", "program": "dft", "known_error": "In our tests on 74 crystals, 83 quadrupole couplings of various elements lay typically 10% from the measured ones, and within 25% four times in five, though small ones can be far off."}, "notes": ["The gradients are for atoms at rest. Vzz is the tensor's principal value of largest size. A coupling is the size of eQVzz/h, for the isotope's tabulated quadrupole moment Q (Stone, IAEA, INDC(NDS)-0833, 2021). A site's number counts its element's sites in the structure's order.", "Spin–orbit coupling is left out, which can move the gradients at and beside Hf. In our tests it moved some heavy elements' by next to nothing, and Bi's in Bi₂Se₃ by over half."], "caution": "Some of these results are doubtful; see the notes after them.", "values": {"sites": {"La": {"Vzz_1e21_V_per_m2": 4.21, "asymmetry": 0.26, "isotope": "139La", "quadrupole_coupling_size_MHz": 21.0, "highest_NQR_line_MHz": 4.46}, "Hf": {"Vzz_1e21_V_per_m2": 20.1, "asymmetry": 0.0, "isotope": "177Hf", "quadrupole_coupling_size_MHz": 1634, "highest_NQR_line_MHz": 350}, "As1": {"Vzz_1e21_V_per_m2": 9.35, "asymmetry": 0.0, "Vzz_axis": "along c (towards a neighbouring Hf)", "isotope": "75As", "quadrupole_coupling_size_MHz": 70.3, "highest_NQR_line_MHz": 35.2}, "As2": {"Vzz_1e21_V_per_m2": 3.15, "asymmetry": 0.33, "Vzz_axis": "towards a neighbouring Hf", "isotope": "75As", "quadrupole_coupling_size_MHz": 23.7, "highest_NQR_line_MHz": 12.1}}}, "structure": {"cell": {"a": 9.464, "c": 6.053}, "sites": [["La", "8c", 0.0954, 0.3004, 0], ["Hf", "2a", 0, 0, 0.4776], ["As", "2a", 0, 0, 0.0179], ["As", "8c", 0.094, 0.2789, 0.4993]], "relaxed_in": "r²SCAN+rVV10", "starting_structure": "a calculated one from the Alexandria database"}, "ground_state": {"method": "r²SCAN+rVV10", "program": "dft", "energy_above_hull_meV_per_atom": 60, "magnetic_order": "none"}, "notes_on_the_results": {"notes": ["By Löwdin's projections, As1's p orbital along the axis of Vzz holds 1.29 electrons, and the two across it 1.31 each on average; As2's p orbital along the axis of Vzz holds 1.32 electrons, and the two across it 1.31 each on average. These counts move charge from anions to cations, so they compare only between sites with like neighbours, and to about 0.03 electron. In our tests an imbalance of under 0.2 electron followed the gradient poorly.", "At La and Hf, a coarser mesh of k-points may change the gradient by up to a quarter, or by 0.04 × 10²¹ V/m² where it is small."]}, "run_times": {"this_property": ["r²SCAN+rVV10 single point with electric field gradients, 2 runs (10 atoms): 35 s (768 k-points) and 40 s (1,440 k-points) on 16 vCPUs (AMD EPYC).", "r²SCAN+rVV10 single point (10 atoms, 320 k-points): 16 s on 16 vCPUs (AMD EPYC).", "Together these used 24 vCPU-minutes."]}}